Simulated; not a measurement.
{"formula": "Tl2YPaSe4", "space_group": "P2/m", "property": "band gap", "method": {"name": "HSE06, without phonons or spin–orbit coupling", "program": "dft", "known_error": "In our tests HSE06 left no gap in two magnets that are measured to have one of about 1 eV or more."}, "notes": ["The calculation keeps the crystal's symmetry, so it could miss a gap that needs orbitals or charges to order, or atoms to pair.", "The remaining notes are on the crystal's structure and ground state.", "Few compounds of Pa have been made, so a missing competing phase is likelier than usual.", "A partly filled 5f shell has several states in r²SCAN, and a calculation can end in one that is up to 0.1 eV per atom above the lowest, with another gap and another ranking of the magnetic orders.", "r²SCAN puts the filled 5f levels of protactinium too high and the empty ones too low, which can close a gap.", "r²SCAN+rVV10 can give a metal moments that are too large, or that the real one lacks, and can choose the wrong order."], "caution": "Some of these results are doubtful; see the notes after them.", "structure": {"cell": {"a": 7.244, "b": 4.079, "c": 8.151, "beta": 106.27}, "sites": [["Tl", "1a", 0, 0, 0], ["Tl", "1e", 0.5, 0.5, 0], ["Y", "1f", 0, 0.5, 0.5], ["Pa", "1g", 0.5, 0, 0.5], ["Se", "2m", 0.2332, 0, 0.7064], ["Se", "2n", 0.2577, 0.5, 0.2874]], "relaxed_in": "r²SCAN+rVV10", "starting_structure": "a calculated one from the Alexandria database"}, "values": {"band_gap_eV": 0.0}, "ground_state": {"method": "r²SCAN+rVV10", "program": "dft", "energy_above_hull_meV_per_atom": 72, "band_gap_eV": 0.0, "band_gap_with_spin_orbit_eV": 0.0, "magnetic_order": "antiferromagnetic", "kind_of_order_is_decided_in_this_method": false}, "notes_on_the_results": {"notes": ["The valence and conduction bands overlap, by at least 0.15 eV.", "HSE06's state is the lower of two that were found with the d or f orbitals filled differently, by 3 meV per atom.", "The remaining notes are on the crystal's structure and ground state.", "The ground state's moments on protactinium are the spins alone, without the orbital moments that spin–orbit coupling brings. The real moments on protactinium, and their order, may be quite different, or they may vanish.", "The magnetic order is undecided, since the lowest states are too close to rank with confidence.", "Spin–orbit coupling takes the ground state's density of states at the Fermi level from 0.23 to 0.36 per eV per atom."]}, "run_times": {"this_property": ["HSE06 single point with band energies, 2 runs (16 atoms, 40 k-points, bands at 7 k-points, spin-polarised): 28 to 37 min each on 32 vCPUs (Intel Xeon).", "PBEsol+U single point, 2 runs (16 atoms, 6 k-points, spin-polarised): 25 to 42 s each on 4 vCPUs (Intel Xeon).", "PBEsol+U search for the lowest filling of the orbitals (16 atoms, 6 k-points, spin-polarised, light settings): 63 s on 4 vCPUs (Intel Xeon).", "Together these used 35 vCPU-hours."]}}